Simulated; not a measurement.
{"formula": "La5Ge3", "space_group": "P6_3/mcm", "property": "relaxed structure and ground state", "method": {"name": "LDA", "program": "dft", "in_general": "The crystal is relaxed with density functional theory in a plane-wave PAW code, using LDA, the local density approximation, with spin. DFT starts from a learned potential's guess (PET-MAD or PET-OMat) where that lies near the starting structure, and from the starting structure too where the guess goes far. A few collinear magnetic orders are tried wherever a moment survives, and the relaxation keeps the starting symmetry unless such an order lowers it. All this is at 0 K, for perfectly ordered crystals, without zero-point energy, spin–orbit coupling, a Hubbard U or long-range dispersion forces.", "caveats": ["Its PAW files were made for PBE, and in tests two programs' LDA formation energies typically differed by 0.01 eV per atom, and by 0.02 in oxides."]}, "structure": {"cell": {"a": 8.873, "c": 6.625}, "sites": [["La", "4d", "1/3", "2/3", 0], ["La", "6g", 0.254, 0, 0.25], ["Ge", "6g", 0.6113, 0, 0.25]], "relaxed_in": "LDA", "starting_structure": "a calculated one from the Materials Project", "before_relaxation": {"space_group": "P6_3/mcm", "cell": {"a": 9.016, "c": 6.963}, "sites": [["La", "4d", "1/3", "2/3", 0], ["La", "6g", 0.2494, 0, 0.25], ["Ge", "6g", 0.6082, 0, 0.25]]}}, "values": {"volume_Å3_per_atom": 28.24, "density_g_per_cm3": 6.71, "formation_energy_eV_per_atom": -0.675, "band_gap_eV": 0.0, "magnetic_order": "none"}, "notes_on_the_results": {"notes": ["Relaxed La₅Ge₃: space group P6_3/mcm, 16 atoms in the primitive cell, 28.24 Å³ per atom, 6.71 g/cm³", "Neighbours: La1 has 6 Ge at 3.21 Å and 8 La (2 at 3.31 and 6 at 3.75 Å). La2 has 5 Ge (2 at 3.03, 1 at 3.17 and 2 at 3.52 Å) and 10 La (4 at 3.75, 2 at 3.90 and 4 at 4.01 Å). Ge has 9 La at 3.03 to 3.52 Å. The shortest Ge–Ge distance is 3.86 Å.", "Formation energy: −0.675 eV per atom, from double hcp La (space group P6_3/mmc) and Ge (space group Fd-3m).", "Magnetism: no moments. No lower state came from starting with parallel or opposed spins.", "Band gap (LDA): none, so it is a metal. The density of states at the Fermi level, averaged over about 0.1 eV, is 1.55 per eV per atom."]}, "run_times": {"this_calculation": ["LDA single point, 12 runs (16 atoms): from 19 s to 2.4 min (both of those: 96 k-points, spin-polarised, light settings) on 4 vCPUs, summing to 13 min.", "LDA single point, 5 runs (spin-polarised, light settings): from 15 s to 24 s (both of those: 32 atoms, 48 k-points) on 16 vCPUs, summing to 95 s.", "LDA relaxation (16 atoms, 150 k-points, 5 steps): 17 s on 16 vCPUs (Intel Xeon).", "LDA single point with band energies (16 atoms, 150 k-points, bands at 68 k-points): 16 s on 16 vCPUs (AMD EPYC).", "Together these used 86 vCPU-minutes."]}}